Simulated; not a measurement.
{"formula": "V3Ir", "space_group": "Pm-3n", "property": "relaxed structure and ground state", "method": {"name": "r²SCAN", "program": "ABINIT 10.8.3", "in_general": "The crystal is relaxed with density functional theory in ABINIT, a plane-wave PAW code, using r²SCAN, a meta-GGA functional, with spin. DFT starts from a learned potential's guess (PET-MAD or PET-OMat) where that lies near the starting structure, and from the starting structure too where the guess goes far. A few collinear magnetic orders are tried wherever a moment survives, and the relaxation keeps the starting symmetry unless such an order lowers it. All this is at 0 K, for perfectly ordered crystals, without zero-point energy, spin–orbit coupling, a Hubbard U or long-range dispersion forces. ABINIT's PAW files are the JTH set, which was made with PBE."}, "structure": {"cell": {"a": 4.765}, "sites": [["V", "6c", 0.25, 0, 0.5], ["Ir", "2a", 0, 0, 0]], "relaxed_in": "r²SCAN", "starting_structure": "a measured one from the Crystallography Open Database", "before_relaxation": {"space_group": "Pm-3n", "cell": {"a": 4.786}, "sites": [["V", "6c", 0.25, 0, 0.5], ["Ir", "2a", 0, 0, 0]]}}, "values": {"volume_Å3_per_atom": 13.52, "density_g_per_cm3": 10.59, "formation_energy_eV_per_atom": -0.562, "band_gap_eV": 0.0, "magnetic_order": "none"}, "measured": ["Measured at an unlisted temperature: a = 4.786 Å (Giessen et al., Journal of the Less-Common Metals 13, 62, 1967; COD 1523683). The relaxed volume is 1.3% smaller."], "notes_on_the_results": {"notes": ["Relaxed V₃Ir: space group Pm-3n, 8 atoms in the primitive cell, 13.52 Å³ per atom, 10.59 g/cm³", "Neighbours: V has 10 V (2 at 2.38 and 8 at 2.92 Å) and 4 Ir at 2.66 Å. Ir has 12 V at 2.66 Å [icosahedron].", "Formation energy: −0.562 eV per atom, from bcc V (space group Im-3m) and fcc Ir (space group Fm-3m).", "Magnetism: no moments. No lower state came from starting with parallel or opposed spins.", "Band gap (r²SCAN): none, so it is a metal. The density of states at the Fermi level, averaged over about 0.1 eV, is 0.45 per eV per atom."]}, "run_times": {"this_calculation": ["ABINIT, r²SCAN single point, 10 runs: from 90 s (8 atoms, 256 k-points, light settings) to 32 min (16 atoms, 128 k-points, spin-polarised, light settings) on 16 vCPUs (AMD EPYC), summing to 96 min.", "The learned potential PET-OMat, finite-difference Hessian to precondition DFT's relaxation (8 atoms): 12 s on 4 vCPUs (AMD EPYC).", "ABINIT, r²SCAN relaxation (8 atoms, 256 k-points, 2 steps): 2.6 min on 16 vCPUs (AMD EPYC).", "ABINIT, r²SCAN single point with band energies (8 atoms, 500 k-points, bands at 72 k-points): 2.7 min on 16 vCPUs (AMD EPYC).", "Together these used 27 vCPU-hours."]}}